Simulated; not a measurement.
{"formula": "TeOF2", "space_group": "Pnna", "property": "band gap", "method": {"name": "HSE06, without phonons or spin–orbit coupling, but for the values that name the coupling", "program": "dft", "known_error": "In our tests on crystals other than halides to which it gave 4 to 6 eV, HSE06 missed 14 measured band gaps by 0.4 eV on average, nearly always too narrow, and 28 edges of absorption by as much, either way."}, "notes": ["The change that spin–orbit coupling makes to the gap is from HSE06 made self-consistent with it."], "caution": "The crystal's structure or ground state is in some doubt; see the notes after the results.", "structure": {"cell": {"a": 7.319, "b": 4.738, "c": 7.868}, "sites": [["Te", "4c", 0.25, 0, 0.0821], ["O", "4d", 0.1476, 0.25, 0.25], ["F", "8e", -0.0201, 0.2308, 0.9092]], "relaxed_in": "r²SCAN+rVV10", "starting_structure": "a calculated one from the Alexandria database"}, "values": {"band_gap_eV": 4.43, "gap_type": "direct", "valence_top_at": "Γ", "conduction_bottom_at": "Γ", "least_direct_gap_eV": 4.43, "band_gap_with_spin_orbit_eV": 4.34, "least_direct_gap_with_spin_orbit_eV": 4.34}, "ground_state": {"method": "r²SCAN+rVV10", "program": "dft", "energy_above_hull_meV_per_atom": 115, "band_gap_eV": 3.55, "band_gap_with_spin_orbit_eV": 3.47, "magnetic_order": "none"}, "notes_on_the_results": {"notes": ["The remaining notes are on the crystal's structure and ground state.", "The crystal lies 115 meV per atom above another structure of this formula, a measured one (COD 1521091) in space group P2_1."]}, "run_times": {"this_property": ["HSE06 single point with band energies (16 atoms, 24 k-points, bands at 2 k-points): 10 s on 16 vCPUs (AMD EPYC).", "HSE06 single point (16 atoms, 16 k-points): 10 s on 16 vCPUs (AMD EPYC).", "HSE06+SOC single point (16 atoms, 16 k-points): 57 s on 16 vCPUs (AMD EPYC).", "Together these used 21 vCPU-minutes."]}}